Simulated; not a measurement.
{"formula": "Cr2NiPd6", "space_group": "Fmmm", "property": "relaxed structure and formation energy", "method": {"name": "r²SCAN", "program": "dft", "known_error": "On magnetic metals in our tests, it missed measured formation enthalpies by 0.08 eV per atom and volumes by 2% on average. Its competing phases and elements may have used any of our builds. Put on one zero, their energies agreed within 0.13 meV per atom in nine of ten, but about one magnetic run in fifty ended in another state."}, "notes": ["A learned potential took the relaxation's first steps, and DFT finished it. No distortion of lower symmetry was looked for, except any that an order of spins or orbitals brings, so the crystal may be unstable against one.", "The hull is built from a list of measured and predicted phases of these elements, in the same method. Most of those were relaxed by a learned potential and then loosely by DFT, which in a few left the potential's cell as it was.", "In our tests the cohesive energies of 22 transition metals missed by 0.4 eV per atom on average, and a compound carries its elements' errors in proportion.", "The states at the Fermi level are averaged over about 0.1 eV.", "A label such as Pd1 counts that element's sites, in the structure's order.", "Our list of phases has no other structure of this formula, so none was compared.", "r²SCAN puts the magnetic metals Cr, Fe and Co too low in energy beside many of their compounds, so one that has been made can seem unstable, most of all where that element is among its competing phases. In our tests, the formation energies of CoSb, Co₂P, Zr₂Co, HfCo₂, FeGe, FeSi and Cr₃Si lay about 0.1 to 0.2 eV per atom above measured ones, but those of Pt's alloys with Cr or Fe (CrPt₃, FePt, FePt₃ and Fe₃Pt) lay about as far below.", "r²SCAN can give a metal moments that are too large, or that the real one lacks, and can choose the wrong order."], "structure": {"cell": {"a": 3.879, "b": 11.299, "c": 11.669}, "sites": [["Cr", "8i", 0, 0, 0.3358], ["Ni", "4a", 0, 0, 0], ["Pd", "8h", 0, 0.3412, 0], ["Pd", "16m", 0, 0.1592, 0.1661]], "relaxed_in": "r²SCAN", "before_relaxation": {"source": "a calculated one from the Alexandria database", "space_group": "Fmmm", "cell": {"a": 3.939, "b": 11.208, "c": 11.831}, "sites": [["Cr", "8i", 0, 0, 0.3435], ["Ni", "4a", 0, 0, 0], ["Pd", "8h", 0, 0.3394, 0], ["Pd", "16m", 0, 0.1556, 0.1681]]}}, "values": {"formation_energy_eV_per_atom": -0.11, "energy_above_hull_meV_per_atom": 33, "cohesive_energy_eV_per_atom": 4.14, "band_gap_eV": 0.0, "states_at_fermi_level_per_eV_per_atom": 0.88, "unenhanced_sommerfeld_coefficient_mJ_per_K2_per_mol_of_atoms": 2.07, "density_g_per_cm3": 10.41, "volume_Å3_per_atom": 14.21, "magnetic_order": "antiferromagnetic", "kind_of_order_is_decided_in_this_method": true, "net_moment_μB_per_formula_unit": 0.0, "dimensions_of_bonding": 3, "is_polar": false, "nearest_neighbours_Å": {"Cr–Pd": 2.62, "Ni–Pd": 2.64}, "neighbours": {"Cr": "8 Pd (2 at 2.62, 4 at 2.65 and 2 at 2.68 Å), 2 Ni at 2.73 Å and 2 Cr at 2.79 Å [cuboctahedron]", "Ni": "8 Pd at 2.64 Å and 4 Cr at 2.73 Å [cuboctahedron]", "Pd1": "2 Cr at 2.62 Å, 2 Ni at 2.64 Å and 8 Pd (4 at 2.74 and 4 at 2.83 Å) [cuboctahedron]", "Pd2": "1 Ni at 2.64 Å, 3 Cr (2 at 2.65 and 1 at 2.68 Å) and 8 Pd at 2.74 to 2.84 Å [cuboctahedron]"}, "shortest_distances_of_other_pairs_Å": {"Ni–Ni": 3.88}, "lowest_mixture_of_other_formulas": [{"formula": "CrPd3", "space_group": "Pm-3m", "share_of_atoms": 0.889, "formation_energy_eV_per_atom": -0.161, "structure_is_from": "the Materials Project"}, {"formula": "Ni", "share_of_atoms": 0.111}], "energy_above_that_mixture_meV_per_atom": 33}, "notes_on_the_results": {"notes": ["The formation energy is relative to antiferromagnetic bcc Cr, ferromagnetic fcc Ni and fcc Pd (ferromagnetic in r²SCAN, unlike the real metal; the moments lower that metal by about 10 meV per Pd atom)."]}, "run_times": {"relaxation_and_ground_state": ["The learned potential PET-OMat, first guess at the structure, which DFT may not use (9 atoms): 8 s on 4 vCPUs (Intel Xeon).", "r²SCAN single point, 7 runs (9 atoms): from 13 s (81 k-points, spin-polarised) to 68 s (324 k-points, spin-polarised, light settings) on 4 vCPUs, summing to 3.9 min.", "r²SCAN single point, 13 runs (spin-polarised): from 19 s (18 atoms, 162 k-points, light settings) to 53 s (18 atoms, 180 k-points, light settings) on 16 vCPUs (AMD EPYC), summing to 5.9 min.", "r²SCAN relaxation, 5 runs (spin-polarised): from 21 s to 28 s (both of those: 9 atoms, 375 k-points, 6 steps) on 16 vCPUs (AMD EPYC), summing to 2.0 min.", "r²SCAN single point with band energies (18 atoms, 324 k-points, bands at 147 k-points, spin-polarised): 53 s on 16 vCPUs (AMD EPYC).", "Together these used 2.6 vCPU-hours."]}}